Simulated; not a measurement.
{"material": "amorphous Si₀.₈Al₀.₂O₁.₉ on Si", "family": "amorphous insulators on silicon, germanium and other cubic channels", "design": {"channel": "Si", "host": "Si", "guest": "Al", "share": 0.2, "nitrogen": 0}, "what": "one periodic stack of amorphous Si₀.₈Al₀.₂O₁.₉ and Si(001), with two interfaces", "formula": "Al8O92Si120", "method": "A stack is periodic, with two abrupt interfaces on Si(001), and has no native oxide, interlayer, hydrogen or fixed charge. The insulator has just enough extra anions to take the electrons of the faces' cut bonds. The insulator was melted and quenched between the faces by the learned potential PET-MAD, with every mass set to 25 u, under restraints that keep the channel whole, its back bonds free of anions, the anions apart and the film unpolarised. Then r²SCAN relaxed it for up to about eight steps at one k-point, with the channel's inner planes held, and lined up the two sides by the potentials at their atoms. The insulator's edges are medians over 6 cells of the glass alone, which PET-MAD quenched and r²SCAN relaxed. They are from PBE0 with 1/ε∞ of exact exchange, in one snapshot of PET-MAD's zero-point and 300 K vibrations. The channel's edges are HSE06's at r²SCAN's lattice, with the valence edge raised as spin–orbit coupling raises r²SCAN's. The code is our DFT code, but for the channel's lattice and spin–orbit shift and the glass's ε∞, which are VASP's.", "check_against_measurements": {"summary": "This method failed its check, against internal photoemission from one group on 12 channels and photoemission from seven groups on silicon. Between channels, a change in the insulator's conduction edge over the channel's valence edge was 0.68 eV off (root mean square), where 0.5 was allowed and predicting no change gives 0.70. A change of insulator was 0.69 eV off for electrons, against 0.64, and 0.87 for holes, against 0.92. Without silica, both were about twice as far off as predicting no change. Against internal photoemission, the conduction edges of insulators other than silica lay 0.5 eV too low on silicon, on average, and 0.5 eV too high on germanium. Barriers for holes were 0.7 eV too high on average, and Al₂O₃'s and HfO₂'s on silicon 0.9 to 2.3 eV too high. Nine of the alloy channels weren't compared, SiGe among them. The channel's gap, which the barrier for electrons subtracts, is unchecked, as are the density, the permittivity and the bonds.", "properties": {}}, "caveats": ["The potential feels no long-range field, and it sets where the ions near the interface end up, and so the interface's dipole. Melting eight pairs again in r²SCAN moved their mean barriers by up to 0.7 eV, and the standard errors leave that out.", "A stack has a gap if r²SCAN gives it over 0.3 eV at its one k-point. The others are averaged in, and the mean is unsound if they are the majority.", "By our own rule, a cell is partly crystallised if its cations' strongest Bragg peak is over half a perfect crystal's. Glassy ones have 0.15 to 0.4 of it, and some lie between.", "The hybrid's gaps of these glasses can miss those of real films by about 2 eV either way. Silica's is 9.9 eV against a measured 8.9 (Afanas'ev and Stesmans, 2000)."], "against_photoemission": "This very pair wasn't compared. In the check's SiO₂ on Si, the insulator's conduction edge over the channel's valence edge is 0.11 eV below the median of 3 series of measurements (whose values span 0.2 eV), and the barrier for holes is 1.13 eV above the median of 5 series of measurements (whose values span 0.5 eV). This design may miss by another amount.", "this_stack": {"electron_barrier_ev": 4.211, "hole_barrier_ev": 3.649, "r2scan_gap_at_one_k_point_ev": 0.064}, "mean_of_all_stacks": {"electron_barrier_ev": 2.781, "hole_barrier_ev": 5.078, "percent_with_a_gap": 80.0}, "partly_crystallised": false, "strongest_bragg_peak_of_the_cations": 0.23, "mean_atom_of_the_channel_faces": {"bonds_to_insulator_anions": 1.938, "bonds_to_insulator_cations": 0.0, "bonds_along_the_face": 0.125, "share_with_under_four_bonds": 0.0}, "largest_force_left_ev_angstrom": 0.122, "quench_ps": 13.8, "structure_from_learned_potential": {"lattice_angstrom": [[10.88, 0.0, 0.0], [0.0, 10.88, 0.0], [0.0, 0.0, 31.261]], "sites_fractional": [["Si", 0.944, 0.0137, 0.4376], ["Si", 0.2642, 0.2867, 0.4353], ["Si", 0.9863, 0.473, 0.427], ["Si", 0.2499, 0.7864, 0.4412], ["Si", 0.4833, 0.9648, 0.4388], ["Si", 0.7747, 0.2673, 0.4317], ["Si", 0.4728, 0.4903, 0.4442], ["Si", 0.7743, 0.7529, 0.4423], ["Si", 0.1347, 0.3793, 0.3852], ["Si", 0.3721, 0.1217, 0.3988], ["Si", 0.1033, 0.888, 0.3978], ["Si", 0.3674, 0.6344, 0.3982], ["Si", 0.6193, 0.3848, 0.3975], ["Si", 0.8655, 0.1335, 0.3836], ["Si", 0.6332, 0.8673, 0.3937], ["Si", 0.8585, 0.6124, 0.3915], ["Si", 0.0045, 0.2523, 0.3454], ["Si", 0.2424, 0.0025, 0.3518], ["Si", 0.9952, 0.7467, 0.3512], ["Si", 0.2578, 0.5122, 0.3473], ["Si", 0.4997, 0.2467, 0.3525], ["Si", 0.7424, 0.9962, 0.3465], ["Si", 0.5006, 0.7475, 0.3505], ["Si", 0.7395, 0.4934, 0.3471], ["Si", 0.125, 0.125, 0.3045], ["Si", 0.375, 0.375, 0.3045], ["Si", 0.125, 0.625, 0.3045], ["Si", 0.375, 0.875, 0.3045], ["Si", 0.625, 0.125, 0.3045], ["Si", 0.875, 0.375, 0.3045], ["Si", 0.625, 0.625, 0.3045], ["Si", 0.875, 0.875, 0.3045], ["Si", 0.0, 0.0, 0.261], ["Si", 0.25, 0.25, 0.261], ["Si", 0.0, 0.5, 0.261], ["Si", 0.25, 0.75, 0.261], ["Si", 0.5, 0.0, 0.261], ["Si", 0.75, 0.25, 0.261], ["Si", 0.5, 0.5, 0.261], ["Si", 0.75, 0.75, 0.261], ["Si", 0.125, 0.375, 0.2175], ["Si", 0.375, 0.125, 0.2175], ["Si", 0.125, 0.875, 0.2175], ["Si", 0.375, 0.625, 0.2175], ["Si", 0.625, 0.375, 0.2175], ["Si", 0.875, 0.125, 0.2175], ["Si", 0.625, 0.875, 0.2175], ["Si", 0.875, 0.625, 0.2175], ["Si", 0.0, 0.25, 0.174], ["Si", 0.25, 0.0, 0.174], ["Si", 0.0, 0.75, 0.174], ["Si", 0.25, 0.5, 0.174], ["Si", 0.5, 0.25, 0.174], ["Si", 0.75, 0.0, 0.174], ["Si", 0.5, 0.75, 0.174], ["Si", 0.75, 0.5, 0.174], ["Si", 0.125, 0.125, 0.1305], ["Si", 0.375, 0.375, 0.1305], ["Si", 0.125, 0.625, 0.1305], ["Si", 0.375, 0.875, 0.1305], ["Si", 0.625, 0.125, 0.1305], ["Si", 0.875, 0.375, 0.1305], ["Si", 0.625, 0.625, 0.1305], ["Si", 0.875, 0.875, 0.1305], ["Si", 0.0025, 0.9998, 0.0888], ["Si", 0.2516, 0.2461, 0.0874], ["Si", 0.0057, 0.4971, 0.0877], ["Si", 0.2588, 0.7371, 0.0873], ["Si", 0.5075, 0.0008, 0.0859], ["Si", 0.7526, 0.2454, 0.0833], ["Si", 0.5054, 0.495, 0.0852], ["Si", 0.7573, 0.748, 0.0868], ["Si", 0.1325, 0.3756, 0.0443], ["Si", 0.3815, 0.1288, 0.0432], ["Si", 0.1353, 0.8741, 0.0507], ["Si", 0.3841, 0.6173, 0.0394], ["Si", 0.6299, 0.3741, 0.0378], ["Si", 0.8862, 0.1171, 0.0411], ["Si", 0.6392, 0.8778, 0.0431], ["Si", 0.8911, 0.6257, 0.0439], ["Si", 0.0088, 0.2526, 0.0], ["Si", 0.2869, 0.9629, 0.0079], ["Si", 0.0134, 0.7667, 0.0029], ["Si", 0.2982, 0.4454, 0.0004], ["Si", 0.4614, 0.2844, 0.997], ["Si", 0.7935, 0.962, 0.9966], ["Si", 0.5149, 0.7557, 0.9996], ["Si", 0.7346, 0.5403, 0.0011], ["O", 0.4896, 0.74, 0.5487], ["O", 0.866, 0.9103, 0.8769], ["O", 0.3702, 0.3804, 0.4525], ["Si", 0.2744, 0.9835, 0.6197], ["O", 0.8977, 0.6961, 0.8443], ["O", 0.2997, 0.8783, 0.5832], ["O", 0.8646, 0.7026, 0.6079], ["O", 0.2662, 0.9284, 0.6679], ["Si", 0.4929, 0.2261, 0.8955], ["O", 0.6023, 0.6526, 0.714], ["O", 0.1944, 0.0872, 0.8054], ["O", 0.8928, 0.1592, 0.7528], ["Si", 0.7704, 0.2509, 0.8673], ["O", 0.9901, 0.0248, 0.9409], ["Si", 0.7522, 0.6856, 0.7145], ["O", 0.0027, 0.1062, 0.4739], ["O", 0.4757, 0.274, 0.6544], ["O", 0.2523, 0.4601, 0.9513], ["O", 0.3945, 0.7074, 0.6293], ["O", 0.742, 0.7348, 0.7645], ["O", 0.3228, 0.9168, 0.8328], ["O", 0.0268, 0.4569, 0.9213], ["O", 0.3674, 0.8757, 0.4555], ["O", 0.2693, 0.8739, 0.754], ["O", 0.5311, 0.93, 0.7773], ["Si", 0.5166, 0.6049, 0.8343], ["O", 0.8283, 0.5666, 0.701], ["Si", 0.7474, 0.045, 0.5927], ["O", 0.0786, 0.8271, 0.8903], ["O", 0.3861, 0.505, 0.6778], ["O", 0.3927, 0.0761, 0.6189], ["Si", 0.1291, 0.3587, 0.7062], ["O", 0.4478, 0.3563, 0.8765], ["O", 0.7599, 0.0075, 0.9483], ["O", 0.7339, 0.045, 0.5405], ["O", 0.4507, 0.8028, 0.7067], ["O", 0.9752, 0.291, 0.5297], ["O", 0.9009, 0.3133, 0.9704], ["Si", 0.5149, 0.129, 0.6437], ["Si", 0.9694, 0.8222, 0.8534], ["O", 0.997, 0.1394, 0.6749], ["Al", 0.5567, 0.7747, 0.752], ["O", 0.6343, 0.6938, 0.6327], ["O", 0.6368, 0.1294, 0.612], ["Al", 0.1477, 0.943, 0.7815], ["O", 0.8028, 0.5216, 0.9549], ["O", 0.4815, 0.6441, 0.8828], ["O", 0.185, 0.6189, 0.8943], ["Si", 0.0105, 0.3733, 0.5718], ["O", 0.983, 0.3873, 0.7049], ["Si", 0.7551, 0.7757, 0.6317], ["O", 0.3164, 0.3034, 0.803], ["O", 0.3445, 0.4168, 0.602], ["Si", 0.4591, 0.8774, 0.8211], ["O", 0.2761, 0.6361, 0.564], ["Si", 0.4615, 0.7783, 0.9046], ["O", 0.036, 0.5431, 0.4693], ["O", 0.1203, 0.2019, 0.9697], ["Si", 0.7668, 0.2298, 0.7669], ["Si", 0.3723, 0.7445, 0.58], ["O", 0.068, 0.9974, 0.737], ["O", 0.8888, 0.0856, 0.6028], ["Si", 0.1689, 0.4797, 0.9087], ["O", 0.2354, 0.7062, 0.6988], ["Si", 0.3455, 0.3936, 0.8408], ["O", 0.9211, 0.3352, 0.4503], ["Si", 0.2355, 0.5164, 0.5906], ["O", 0.6732, 0.7414, 0.4785], ["Al", 0.5088, 0.6863, 0.6662], ["O", 0.5526, 0.053, 0.6854], ["O", 0.8132, 0.9718, 0.4631], ["Si", 0.8627, 0.6109, 0.567], ["Si", 0.0123, 0.1246, 0.7257], ["O", 0.3938, 0.8623, 0.0047], ["Al", 0.2647, 0.1899, 0.7703], ["O", 0.0366, 0.874, 0.8123], ["O", 0.7636, 0.3526, 0.7372], ["O", 0.5356, 0.7862, 0.9484], ["O", 0.4081, 0.5145, 0.8193], ["O", 0.7309, 0.6023, 0.5453], ["Si", 0.8673, 0.0193, 0.911], ["O", 0.9052, 0.4726, 0.5814], ["O", 0.1113, 0.7303, 0.965], ["Si", 0.3008, 0.8375, 0.7066], ["O", 0.232, 0.3164, 0.6701], ["O", 0.1687, 0.1048, 0.8912], ["Si", 0.3646, 0.37, 0.6509], ["O", 0.5231, 0.8705, 0.8685], ["O", 0.224, 0.9909, 0.962], ["O", 0.7296, 0.1963, 0.4747], ["O", 0.5244, 0.5413, 0.4881], ["O", 0.789, 0.7973, 0.6829], ["O", 0.6572, 0.5755, 0.8259], ["Si", 0.2453, 0.5695, 0.6833], ["Al", 0.599, 0.6561, 0.5194], ["Si", 0.8714, 0.4544, 0.732], ["O", 0.4143, 0.1189, 0.8745], ["O", 0.6366, 0.2122, 0.8844], ["O", 0.8162, 0.3761, 0.8906], ["O", 0.0317, 0.2754, 0.6094], ["Al", 0.2768, 0.063, 0.8537], ["O", 0.7823, 0.2693, 0.817], ["Al", 0.8033, 0.6259, 0.8072], ["O", 0.5695, 0.0146, 0.4785], ["Si", 0.1272, 0.0811, 0.9382], ["O", 0.6247, 0.6374, 0.9982], ["O", 0.1412, 0.0545, 0.6112], ["Si", 0.021, 0.2496, 0.484], ["Si", 0.8884, 0.4174, 0.9326], ["O", 0.9742, 0.668, 0.5366], ["O", 0.3795, 0.1296, 0.7415], ["O", 0.9193, 0.7621, 0.462], ["O", 0.4836, 0.7299, 0.8024], ["Si", 0.0227, 0.6827, 0.4887], ["O", 0.7316, 0.9071, 0.6098], ["O", 0.8922, 0.8489, 0.9903], ["Si", 0.0175, 0.1327, 0.6239], ["O", 0.1855, 0.4881, 0.7221], ["O", 0.3161, 0.8006, 0.9162], ["O", 0.1364, 0.4448, 0.5615], ["Al", 0.5247, 0.0755, 0.74], ["O", 0.1644, 0.2753, 0.4752], ["O", 0.6469, 0.1503, 0.7626], ["Si", 0.1753, 0.7499, 0.917], ["O", 0.1753, 0.5504, 0.6376], ["O", 0.2175, 0.4034, 0.8684], ["O", 0.1596, 0.7434, 0.4814], ["O", 0.4816, 0.2344, 0.9483], ["O", 0.8909, 0.5186, 0.7778], ["O", 0.1276, 0.2353, 0.7382], ["Si", 0.7099, 0.053, 0.4906], ["O", 0.8616, 0.146, 0.8851]]}, "structure_after_r2scan": {"lattice_angstrom": [[10.88, 0.0, 0.0], [0.0, 10.88, 0.0], [0.0, 0.0, 31.261]], "sites_fractional": [["Si", 0.9428, 0.0132, 0.4365], ["Si", 0.2635, 0.2862, 0.4339], ["Si", 0.9863, 0.473, 0.4261], ["Si", 0.248, 0.7862, 0.4403], ["Si", 0.4825, 0.9643, 0.4378], ["Si", 0.7737, 0.2657, 0.4311], ["Si", 0.4717, 0.4899, 0.4425], ["Si", 0.7718, 0.7508, 0.4417], ["Si", 0.1343, 0.3796, 0.3843], ["Si", 0.3716, 0.1211, 0.3982], ["Si", 0.1017, 0.8879, 0.397], ["Si", 0.3654, 0.6347, 0.3976], ["Si", 0.6191, 0.3849, 0.3969], ["Si", 0.8642, 0.1328, 0.3827], ["Si", 0.633, 0.8663, 0.3932], ["Si", 0.8574, 0.6114, 0.3908], ["Si", 0.0038, 0.2519, 0.3451], ["Si", 0.2425, 0.0016, 0.3514], ["Si", 0.995, 0.746, 0.351], ["Si", 0.2581, 0.512, 0.3468], ["Si", 0.4996, 0.2462, 0.3522], ["Si", 0.7414, 0.9947, 0.3461], ["Si", 0.5001, 0.7468, 0.3503], ["Si", 0.7396, 0.4924, 0.3467], ["Si", 0.125, 0.125, 0.3045], ["Si", 0.375, 0.375, 0.3045], ["Si", 0.125, 0.625, 0.3045], ["Si", 0.375, 0.875, 0.3045], ["Si", 0.625, 0.125, 0.3045], ["Si", 0.875, 0.375, 0.3045], ["Si", 0.625, 0.625, 0.3045], ["Si", 0.875, 0.875, 0.3045], ["Si", 0.0, 0.0, 0.261], ["Si", 0.25, 0.25, 0.261], ["Si", 0.0, 0.5, 0.261], ["Si", 0.25, 0.75, 0.261], ["Si", 0.5, 0.0, 0.261], ["Si", 0.75, 0.25, 0.261], ["Si", 0.5, 0.5, 0.261], ["Si", 0.75, 0.75, 0.261], ["Si", 0.125, 0.375, 0.2175], ["Si", 0.375, 0.125, 0.2175], ["Si", 0.125, 0.875, 0.2175], ["Si", 0.375, 0.625, 0.2175], ["Si", 0.625, 0.375, 0.2175], ["Si", 0.875, 0.125, 0.2175], ["Si", 0.625, 0.875, 0.2175], ["Si", 0.875, 0.625, 0.2175], ["Si", 0.0, 0.25, 0.174], ["Si", 0.25, 0.0, 0.174], ["Si", 0.0, 0.75, 0.174], ["Si", 0.25, 0.5, 0.174], ["Si", 0.5, 0.25, 0.174], ["Si", 0.75, 0.0, 0.174], ["Si", 0.5, 0.75, 0.174], ["Si", 0.75, 0.5, 0.174], ["Si", 0.125, 0.125, 0.1305], ["Si", 0.375, 0.375, 0.1305], ["Si", 0.125, 0.625, 0.1305], ["Si", 0.375, 0.875, 0.1305], ["Si", 0.625, 0.125, 0.1305], ["Si", 0.875, 0.375, 0.1305], ["Si", 0.625, 0.625, 0.1305], ["Si", 0.875, 0.875, 0.1305], ["Si", 0.0017, 0.9995, 0.0884], ["Si", 0.2504, 0.2455, 0.0873], ["Si", 0.0056, 0.4964, 0.0875], ["Si", 0.2579, 0.7383, 0.0872], ["Si", 0.5057, 0.0008, 0.086], ["Si", 0.752, 0.2458, 0.0831], ["Si", 0.5056, 0.4956, 0.0852], ["Si", 0.7567, 0.7476, 0.0868], ["Si", 0.13, 0.3738, 0.0438], ["Si", 0.3806, 0.1286, 0.0431], ["Si", 0.1327, 0.8727, 0.0502], ["Si", 0.3802, 0.6158, 0.0399], ["Si", 0.6273, 0.3737, 0.0375], ["Si", 0.8831, 0.1158, 0.0408], ["Si", 0.6366, 0.8771, 0.0437], ["Si", 0.889, 0.6246, 0.0442], ["Si", 0.004, 0.252, 0.9995], ["Si", 0.2845, 0.9629, 0.0073], ["Si", 0.0095, 0.7654, 0.0025], ["Si", 0.2954, 0.4443, 0.0005], ["Si", 0.4579, 0.2852, 0.9968], ["Si", 0.79, 0.9599, 0.9966], ["Si", 0.5116, 0.7555, 0.9985], ["Si", 0.7313, 0.5408, 0.001], ["O", 0.4821, 0.7374, 0.5469], ["O", 0.8619, 0.9122, 0.8753], ["O", 0.3699, 0.3795, 0.4505], ["Si", 0.2693, 0.9805, 0.6192], ["O", 0.8861, 0.6971, 0.8427], ["O", 0.2934, 0.8766, 0.5821], ["O", 0.8569, 0.6973, 0.6072], ["O", 0.266, 0.925, 0.6671], ["Si", 0.4873, 0.2218, 0.8955], ["O", 0.5934, 0.6372, 0.713], ["O", 0.1915, 0.0815, 0.8046], ["O", 0.897, 0.1556, 0.7544], ["Si", 0.765, 0.2468, 0.8681], ["O", 0.9872, 0.0172, 0.9409], ["Si", 0.7415, 0.6742, 0.7131], ["O", 0.0027, 0.105, 0.4727], ["O", 0.4725, 0.272, 0.6527], ["O", 0.2475, 0.459, 0.9515], ["O", 0.3881, 0.7042, 0.6277], ["O", 0.7292, 0.7277, 0.7629], ["O", 0.3162, 0.91, 0.8323], ["O", 0.0202, 0.4542, 0.9213], ["O", 0.3667, 0.8748, 0.454], ["O", 0.2674, 0.87, 0.7533], ["O", 0.5249, 0.9223, 0.7758], ["Si", 0.5072, 0.6006, 0.8342], ["O", 0.8218, 0.5576, 0.7001], ["Si", 0.7406, 0.0355, 0.5925], ["O", 0.072, 0.8218, 0.888], ["O", 0.3844, 0.5077, 0.6758], ["O", 0.3859, 0.0752, 0.6175], ["Si", 0.1289, 0.3564, 0.7065], ["O", 0.444, 0.3513, 0.8753], ["O", 0.7557, 0.0029, 0.9481], ["O", 0.7327, 0.04, 0.5399], ["O", 0.4452, 0.7901, 0.7057], ["O", 0.9725, 0.2891, 0.5279], ["O", 0.8938, 0.3128, 0.9707], ["Si", 0.5089, 0.1248, 0.6427], ["Si", 0.962, 0.8209, 0.8515], ["O", 0.9922, 0.1397, 0.675], ["Al", 0.5504, 0.7639, 0.751], ["O", 0.6249, 0.6778, 0.6312], ["O", 0.6305, 0.1222, 0.6108], ["Al", 0.1445, 0.9379, 0.7804], ["O", 0.7981, 0.5226, 0.9546], ["O", 0.4736, 0.6413, 0.8827], ["O", 0.179, 0.6145, 0.8936], ["Si", 0.0045, 0.3689, 0.571], ["O", 0.9834, 0.3865, 0.7062], ["Si", 0.7422, 0.7651, 0.6304], ["O", 0.3076, 0.3023, 0.8026], ["O", 0.3415, 0.417, 0.6009], ["Si", 0.4524, 0.8715, 0.8197], ["O", 0.2684, 0.634, 0.5627], ["Si", 0.4542, 0.7765, 0.9036], ["O", 0.0349, 0.5426, 0.4685], ["O", 0.1119, 0.2024, 0.9675], ["Si", 0.7675, 0.2215, 0.7674], ["Si", 0.3656, 0.7423, 0.5788], ["O", 0.0688, 0.9931, 0.7351], ["O", 0.8819, 0.0734, 0.6041], ["Si", 0.1627, 0.4762, 0.9091], ["O", 0.2254, 0.7053, 0.6972], ["Si", 0.3378, 0.3894, 0.8412], ["O", 0.92, 0.3345, 0.4486], ["Si", 0.2304, 0.5145, 0.5898], ["O", 0.6666, 0.7434, 0.4766], ["Al", 0.4983, 0.6666, 0.6651], ["O", 0.5445, 0.0483, 0.6844], ["O", 0.8114, 0.9715, 0.4615], ["Si", 0.8587, 0.6086, 0.5657], ["Si", 0.0129, 0.1215, 0.7255], ["O", 0.3907, 0.8609, 0.0038], ["Al", 0.2635, 0.1851, 0.7706], ["O", 0.03, 0.8702, 0.81], ["O", 0.7632, 0.3439, 0.7374], ["O", 0.5297, 0.7846, 0.9474], ["O", 0.397, 0.5118, 0.8197], ["O", 0.7288, 0.6043, 0.5425], ["Si", 0.8642, 0.0166, 0.9111], ["O", 0.8985, 0.4685, 0.5791], ["O", 0.1035, 0.7291, 0.9636], ["Si", 0.2979, 0.8329, 0.7058], ["O", 0.2298, 0.3169, 0.669], ["O", 0.161, 0.0991, 0.89], ["Si", 0.3622, 0.3688, 0.6496], ["O", 0.517, 0.8664, 0.8671], ["O", 0.2224, 0.9933, 0.9617], ["O", 0.7303, 0.195, 0.4743], ["O", 0.5236, 0.5407, 0.4862], ["O", 0.7745, 0.7872, 0.6815], ["O", 0.6476, 0.5701, 0.8252], ["Si", 0.24, 0.5688, 0.6824], ["Al", 0.5944, 0.6567, 0.518], ["Si", 0.8673, 0.4492, 0.7324], ["O", 0.4069, 0.1146, 0.875], ["O", 0.6309, 0.2055, 0.8841], ["O", 0.807, 0.3742, 0.891], ["O", 0.0212, 0.2683, 0.6079], ["Al", 0.2711, 0.056, 0.8536], ["O", 0.7778, 0.2614, 0.8175], ["Al", 0.7925, 0.6226, 0.8065], ["O", 0.5687, 0.0147, 0.4773], ["Si", 0.1219, 0.079, 0.9376], ["O", 0.6214, 0.6389, 0.9978], ["O", 0.1349, 0.05, 0.6114], ["Si", 0.0205, 0.2483, 0.4828], ["Si", 0.8813, 0.4159, 0.9326], ["O", 0.9728, 0.6657, 0.5364], ["O", 0.3814, 0.1284, 0.7428], ["O", 0.9158, 0.7595, 0.4621], ["O", 0.4754, 0.7239, 0.8017], ["Si", 0.0214, 0.6816, 0.4886], ["O", 0.7182, 0.8962, 0.6076], ["O", 0.8871, 0.8457, 0.9903], ["Si", 0.01, 0.1266, 0.624], ["O", 0.1878, 0.4852, 0.7219], ["O", 0.3087, 0.7983, 0.9155], ["O", 0.1312, 0.4399, 0.5616], ["Al", 0.5239, 0.0679, 0.7397], ["O", 0.163, 0.276, 0.4736], ["O", 0.6515, 0.1375, 0.7608], ["Si", 0.1679, 0.7463, 0.9156], ["O", 0.1703, 0.5473, 0.6369], ["O", 0.2117, 0.3969, 0.8696], ["O", 0.1576, 0.7436, 0.4805], ["O", 0.4773, 0.2341, 0.9482], ["O", 0.8827, 0.5169, 0.7776], ["O", 0.1293, 0.2309, 0.7371], ["Si", 0.7092, 0.0518, 0.49], ["O", 0.8591, 0.1465, 0.8872]]}, "definitions": "The barrier for holes is the channel's valence edge less the insulator's, and that for electrons is the insulator's conduction edge less the channel's. By our own rule, the glass's valence edge passes over one filled level for every 20 anions, which in oxides usually puts it 0.2 to 0.7 eV under the highest, and with nitrogen can put it further. Its conduction edge passes over up to as many empty levels that are spread over fewer than ten atoms.", "run_times": ["r²SCAN and HSE06 on the channel's crystal in our DFT code (8 atoms): 26 s on 16 vCPUs (Intel Xeon).", "melt, quench and vibrations of the glass with PET-MAD, 6 runs (116 atoms): 2,184 to 2,346 s each on 4 vCPUs (AMD EPYC).", "r²SCAN relaxation of the glass in our DFT code, 6 runs (116 atoms): 107 to 225 s each on 16 vCPUs (AMD EPYC, Intel Xeon).", "levels of the glass in our DFT code, once with HSE06 and twice with dielectric-dependent PBE0, 6 runs (116 atoms): 189 to 423 s each on 16 vCPUs (AMD EPYC).", "melt and quench of the insulator on the channel with PET-MAD, 10 runs (220 atoms): 942 to 1,181 s each on 16 vCPUs (AMD EPYC).", "r²SCAN relaxation of the stack in our DFT code, 10 runs (220 atoms): 77 to 316 s each on 16 vCPUs (AMD EPYC, Intel Xeon)."]}